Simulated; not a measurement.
{"material": "amorphous Mg₀.₆Ta₀.₄O₁.₆ on 4H-SiC", "family": "amorphous insulators on GaN and silicon carbide", "design": {"channel": "4H-SiC", "host": "Mg", "guest": "Ta", "share": 0.4, "nitrogen": 0}, "what": "one cell of amorphous Mg₀.₆Ta₀.₄O₁.₆", "formula": "Mg27Ta18O72", "method": "Quenched from the melt with the learned potential PET-MAD, which also gave the vibrations, and relaxed with its cell in r²SCAN (our DFT code). The gap with vibrations is from one snapshot, so its difference from the gap at rest is noisy. A gap is at Γ. It passes over one filled level for every 20 anions, and up to as many empty ones that are spread over fewer than ten atoms. The optical permittivity is from r²SCAN in VASP.", "check_against_measurements": {"summary": "Barriers for holes were compared with 18 photoemission values from three groups, mostly of simple oxides on GaN. A change of insulator within one group's values was 0.63 eV off, against 1.03 eV for predicting no change, but among the metal oxides alone it was hardly better than predicting no change. Barriers for electrons failed the same check (1.6 eV off, no better than no change), and oxynitrides, the interface's own dipole and the other properties are unchecked.", "properties": {"barrier for holes": {"bar": "missed, with an error in a change of 0.63 eV, where 0.5 was allowed and predicting no change gives 1.03", "least_change_taken_as_resolved": "0.65 eV"}}, "failed": {"barrier for electrons": "an error in a change of 1.63 eV, against a bar of 0.50 and 1.60 for predicting no change"}}, "known_limit": "Against 12 measured cases on GaN and SiC, ten of this method's conduction edges were within about 0.8 eV, as often high as low. MgO's was about 3 eV too low, and that of an oxide of Al and Ti 1.5 eV too high. So a change in the barrier for electrons between insulators was no better than predicting none.", "caveats": ["By our own rule, a cell is partly crystallised if its cations' strongest Bragg peak is over half a perfect crystal's. Glassy ones have 0.15 to 0.4 of it, and some lie between.", "The hybrid's gaps of these glasses can miss those of real films by about 2 eV either way. Silica's is 9.9 eV against a measured 8.9 (Afanas'ev and Stesmans, 2000), and MgO's barriers on GaN are 2.3 eV for holes and 0.1 for electrons, against a measured 1.2 and 2.8 (Supardan and colleagues, 2019)."], "quench_ps": 14.1, "partly_crystallised": false, "density_g_cm3": 5.739, "optical_permittivity_zz": 3.384, "gap_ev": {"r2scan": 4.284, "hse06": 5.406, "dielectric_dependent_pbe0": 6.611, "dielectric_dependent_pbe0_with_vibrations": 6.602}, "cations": {"Mg": {"anions_around": 5.0, "median_bond_angstrom": 2.041}, "Ta": {"anions_around": 5.722, "median_bond_angstrom": 1.968}}, "largest_force_left_ev_angstrom": 0.037, "structure_from_learned_potential": {"lattice_angstrom": [[11.388, 0.0, 0.0], [0.0, 11.388, 0.0], [0.0, 0.0, 11.388]], "sites_fractional": [["Mg", 0.0804, 0.6456, 0.3125], ["O", 0.8254, 0.2025, 0.3368], ["Mg", 0.156, 0.8491, 0.7198], ["O", 0.247, 0.8326, 0.1193], ["O", 0.9315, 0.2226, 0.6674], ["O", 0.5103, 0.8922, 0.7259], ["O", 0.9818, 0.6086, 0.4606], ["Mg", 0.3705, 0.8393, 0.2378], ["O", 0.626, 0.0669, 0.2978], ["Mg", 0.7936, 0.9588, 0.8962], ["O", 0.6049, 0.3194, 0.358], ["O", 0.8069, 0.5724, 0.2108], ["O", 0.0914, 0.0251, 0.0234], ["O", 0.4719, 0.5351, 0.8038], ["Ta", 0.75, 0.6031, 0.8666], ["O", 0.6183, 0.9813, 0.9207], ["O", 0.993, 0.7483, 0.1911], ["O", 0.6258, 0.1673, 0.1006], ["O", 0.2747, 0.5568, 0.6083], ["O", 0.633, 0.6872, 0.096], ["O", 0.1233, 0.9383, 0.3286], ["O", 0.1714, 0.4648, 0.851], ["O", 0.1965, 0.5246, 0.2622], ["O", 0.9851, 0.4415, 0.2859], ["O", 0.3109, 0.6974, 0.8327], ["Mg", 0.0918, 0.2945, 0.7026], ["Ta", 0.3677, 0.515, 0.273], ["O", 0.2642, 0.0643, 0.473], ["Mg", 0.8458, 0.5181, 0.3791], ["Mg", 0.5616, 0.2677, 0.5149], ["Ta", 0.316, 0.1441, 0.6318], ["O", 0.7452, 0.361, 0.1562], ["Ta", 0.8683, 0.2381, 0.5126], ["O", 0.157, 0.4282, 0.4751], ["O", 0.1863, 0.7188, 0.4454], ["O", 0.2974, 0.3459, 0.3197], ["Mg", 0.6019, 0.0687, 0.7105], ["Ta", 0.2507, 0.7936, 0.9551], ["O", 0.4755, 0.4616, 0.158], ["O", 0.7749, 0.7955, 0.2932], ["O", 0.7784, 0.0172, 0.7254], ["Mg", 0.8388, 0.5267, 0.6213], ["Mg", 0.5791, 0.5475, 0.56], ["O", 0.076, 0.9091, 0.5673], ["Ta", 0.1017, 0.5759, 0.5777], ["O", 0.846, 0.8115, 0.6004], ["O", 0.4282, 0.0794, 0.0073], ["O", 0.7742, 0.8623, 0.0467], ["Ta", 0.2045, 0.8897, 0.4641], ["O", 0.1624, 0.185, 0.2856], ["Mg", 0.1181, 0.0566, 0.8519], ["O", 0.1024, 0.7372, 0.943], ["O", 0.6734, 0.4712, 0.9396], ["Mg", 0.6442, 0.5074, 0.1177], ["Mg", 0.5738, 0.1709, 0.9343], ["Mg", 0.0346, 0.6019, 0.8568], ["Ta", 0.6912, 0.2385, 0.2523], ["Mg", 0.6394, 0.8913, 0.2915], ["Mg", 0.088, 0.8988, 0.1611], ["O", 0.2447, 0.9301, 0.8609], ["O", 0.3921, 0.2348, 0.4837], ["Ta", 0.4953, 0.0692, 0.1537], ["Mg", 0.0099, 0.081, 0.3536], ["Mg", 0.3525, 0.6662, 0.4909], ["O", 0.8815, 0.6099, 0.7716], ["O", 0.0039, 0.279, 0.1037], ["O", 0.3675, 0.0212, 0.263], ["O", 0.7293, 0.5932, 0.4903], ["O", 0.8432, 0.6491, 0.9937], ["O", 0.4427, 0.8207, 0.9571], ["O", 0.8393, 0.395, 0.5042], ["O", 0.2654, 0.2996, 0.6602], ["O", 0.5174, 0.3857, 0.6316], ["O", 0.0952, 0.6882, 0.696], ["O", 0.9971, 0.9436, 0.7822], ["O", 0.1755, 0.0992, 0.6952], ["O", 0.378, 0.8443, 0.4177], ["Mg", 0.7576, 0.7552, 0.4658], ["O", 0.0237, 0.4605, 0.6612], ["Ta", 0.3188, 0.1708, 0.338], ["Ta", 0.1146, 0.3667, 0.9706], ["Ta", 0.8338, 0.7272, 0.1519], ["O", 0.4844, 0.3215, 0.9203], ["O", 0.6545, 0.2329, 0.7941], ["Ta", 0.4785, 0.8791, 0.5626], ["Ta", 0.119, 0.3592, 0.3349], ["O", 0.5187, 0.0454, 0.5524], ["O", 0.3044, 0.884, 0.6156], ["O", 0.0777, 0.2312, 0.8775], ["O", 0.6926, 0.5047, 0.7219], ["O", 0.531, 0.895, 0.1603], ["O", 0.9396, 0.0374, 0.1982], ["O", 0.6462, 0.7351, 0.8572], ["O", 0.7085, 0.1873, 0.5523], ["O", 0.6277, 0.8721, 0.4637], ["Mg", 0.4217, 0.9751, 0.8604], ["Mg", 0.4061, 0.3288, 0.071], ["O", 0.4932, 0.7048, 0.5927], ["O", 0.2404, 0.3523, 0.0689], ["Ta", 0.6014, 0.824, 0.0081], ["O", 0.9969, 0.4799, 0.9969], ["Mg", 0.8181, 0.1828, 0.7874], ["O", 0.8855, 0.0421, 0.4926], ["Mg", 0.4802, 0.7174, 0.7785], ["Mg", 0.6837, 0.0422, 0.4654], ["Ta", 0.9127, 0.9487, 0.6359], ["Mg", 0.9023, 0.4324, 0.1335], ["O", 0.4281, 0.5164, 0.4305], ["O", 0.8545, 0.1134, 0.9466], ["O", 0.4301, 0.2164, 0.2101], ["O", 0.3897, 0.6716, 0.2562], ["Mg", 0.3348, 0.4035, 0.5369], ["Ta", 0.9692, 0.1232, 0.0654], ["O", 0.4262, 0.1156, 0.7529], ["Ta", 0.5684, 0.401, 0.7978], ["Mg", 0.3027, 0.5384, 0.7765], ["O", 0.0239, 0.2429, 0.4354]]}, "structure_after_r2scan": {"lattice_angstrom": [[11.028, -0.165, -0.173], [-0.165, 11.699, 0.276], [-0.173, 0.276, 11.371]], "sites_fractional": [["Mg", 0.0699, 0.6237, 0.3103], ["O", 0.8517, 0.2309, 0.3373], ["Mg", 0.1477, 0.8618, 0.7173], ["O", 0.2533, 0.8088, 0.1306], ["O", 0.93, 0.2394, 0.6758], ["O", 0.4988, 0.8605, 0.7276], ["O", 0.9779, 0.5976, 0.461], ["Mg", 0.3935, 0.8377, 0.2408], ["O", 0.6333, 0.0963, 0.2779], ["Mg", 0.8221, 0.9486, 0.891], ["O", 0.6322, 0.3408, 0.3182], ["O", 0.7795, 0.5744, 0.2499], ["O", 0.0701, 0.9956, 0.0423], ["O", 0.5022, 0.5528, 0.7548], ["Ta", 0.7523, 0.5975, 0.8881], ["O", 0.6302, 0.9634, 0.9074], ["O", 0.9874, 0.7352, 0.2027], ["O", 0.5982, 0.2057, 0.0836], ["O", 0.2898, 0.5687, 0.6125], ["O", 0.6363, 0.6934, 0.1138], ["O", 0.103, 0.9482, 0.3196], ["O", 0.1964, 0.3887, 0.7961], ["O", 0.2116, 0.5303, 0.2697], ["O", 0.9994, 0.4511, 0.2673], ["O", 0.3202, 0.6391, 0.8876], ["Mg", 0.0969, 0.3283, 0.6488], ["Ta", 0.383, 0.5146, 0.2799], ["O", 0.2574, 0.0635, 0.4686], ["Mg", 0.8206, 0.5251, 0.4077], ["Mg", 0.6026, 0.3228, 0.4907], ["Ta", 0.3203, 0.1082, 0.6347], ["O", 0.7725, 0.3706, 0.1255], ["Ta", 0.8612, 0.2415, 0.5185], ["O", 0.1684, 0.4498, 0.4874], ["O", 0.1733, 0.7204, 0.4427], ["O", 0.3041, 0.3488, 0.3413], ["Mg", 0.5977, 0.0187, 0.7298], ["Ta", 0.249, 0.755, 0.9733], ["O", 0.4815, 0.4713, 0.16], ["O", 0.769, 0.7992, 0.3093], ["O", 0.7769, 0.028, 0.7207], ["Mg", 0.8413, 0.5319, 0.642], ["Mg", 0.5586, 0.559, 0.5827], ["O", 0.0617, 0.9022, 0.5629], ["Ta", 0.1114, 0.5927, 0.577], ["O", 0.8139, 0.8362, 0.5878], ["O", 0.4234, 0.0563, 0.004], ["O", 0.7936, 0.8487, 0.0501], ["Ta", 0.1861, 0.8899, 0.4542], ["O", 0.1429, 0.2057, 0.3012], ["Mg", 0.1218, 0.0257, 0.8744], ["O", 0.093, 0.7088, 0.9583], ["O", 0.6306, 0.4844, 0.9496], ["Mg", 0.6567, 0.5101, 0.1267], ["Mg", 0.5204, 0.1761, 0.9059], ["Mg", 0.0326, 0.606, 0.834], ["Ta", 0.7197, 0.2539, 0.2284], ["Mg", 0.6816, 0.9371, 0.2913], ["Mg", 0.0907, 0.8738, 0.1634], ["O", 0.2395, 0.8892, 0.8715], ["O", 0.4538, 0.2093, 0.4336], ["Ta", 0.4908, 0.0866, 0.1496], ["Mg", 0.9933, 0.0994, 0.34], ["Mg", 0.3537, 0.6681, 0.4606], ["O", 0.8692, 0.6439, 0.7794], ["O", 0.0094, 0.2864, 0.0816], ["O", 0.3792, 0.0289, 0.2713], ["O", 0.7207, 0.5989, 0.5242], ["O", 0.8389, 0.5985, 0.0323], ["O", 0.4469, 0.8062, 0.967], ["O", 0.7991, 0.3904, 0.5151], ["O", 0.2769, 0.2595, 0.6128], ["O", 0.527, 0.3853, 0.6283], ["O", 0.1103, 0.6977, 0.6976], ["O", 0.984, 0.9326, 0.7858], ["O", 0.1888, 0.0553, 0.7144], ["O", 0.3571, 0.8497, 0.4116], ["Mg", 0.7036, 0.7596, 0.4781], ["O", 0.0181, 0.4882, 0.6708], ["Ta", 0.3201, 0.1748, 0.3351], ["Ta", 0.1299, 0.3474, 0.9449], ["Ta", 0.8165, 0.7189, 0.1791], ["O", 0.4534, 0.334, 0.8939], ["O", 0.6493, 0.2453, 0.8067], ["Ta", 0.4636, 0.871, 0.5586], ["Ta", 0.121, 0.3695, 0.3484], ["O", 0.4836, 0.0366, 0.5791], ["O", 0.2933, 0.884, 0.6101], ["O", 0.1022, 0.1855, 0.9174], ["O", 0.7409, 0.4681, 0.77], ["O", 0.5529, 0.9139, 0.1613], ["O", 0.8979, 0.0791, 0.1898], ["O", 0.6542, 0.7282, 0.8809], ["O", 0.6976, 0.1836, 0.5317], ["O", 0.6032, 0.9113, 0.4489], ["Mg", 0.4125, 0.9497, 0.8695], ["Mg", 0.4204, 0.3499, 0.0614], ["O", 0.5082, 0.7166, 0.5459], ["O", 0.2516, 0.3857, 0.0468], ["Ta", 0.6114, 0.8319, 0.0204], ["O", 0.0164, 0.4663, 0.9413], ["Mg", 0.8089, 0.1869, 0.7878], ["O", 0.9112, 0.0687, 0.4989], ["Mg", 0.4827, 0.7057, 0.8193], ["Mg", 0.5824, 0.0862, 0.4473], ["Ta", 0.9021, 0.9574, 0.63], ["Mg", 0.9318, 0.4437, 0.0978], ["O", 0.4457, 0.5071, 0.4389], ["O", 0.8551, 0.1096, 0.938], ["O", 0.3903, 0.2185, 0.1803], ["O", 0.4096, 0.6712, 0.2832], ["Mg", 0.3438, 0.4052, 0.5423], ["Ta", 0.9752, 0.1292, 0.0531], ["O", 0.4339, 0.0953, 0.7729], ["Ta", 0.5806, 0.3981, 0.7976], ["Mg", 0.3231, 0.5137, 0.7813], ["O", 0.0319, 0.2863, 0.474]]}, "run_times": ["r²SCAN and HSE06 on the channel's crystal in our DFT code (8 atoms): 8 s on 16 vCPUs (Intel Xeon).", "melt, quench and vibrations of the glass with PET-MAD, 6 runs (117 atoms): 2,294 to 2,632 s each on 4 vCPUs (AMD EPYC).", "r²SCAN relaxation of the glass in our DFT code, 6 runs (117 atoms): 145 to 915 s each on 16 vCPUs (AMD EPYC, Intel Xeon).", "levels of the glass in our DFT code, once with HSE06 and twice with dielectric-dependent PBE0, 6 runs (117 atoms): 263 to 670 s each on 16 vCPUs (AMD EPYC, Intel Xeon).", "melt and quench of the insulator on the channel with PET-MAD, 10 runs (284 atoms): 1,357 to 2,039 s each on 16 vCPUs (AMD EPYC).", "r²SCAN relaxation of the stack in our DFT code, 10 runs (380 atoms): 236 to 655 s each on 16 vCPUs (Intel Xeon)."]}